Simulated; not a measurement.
{"material": "amorphous Ga₂O₃", "defect": "interstitial K", "method": "These results are calculated by density functional theory, in the hybrid HSE06 unless a key names another functional. The film is modelled by 6 periodic cells, with no surface, which were chosen from 8 for a low energy and a wide gap. First the learned potential PET-MAD-S 1.6 quenched them from the melt at about 50 K/ps, with springs to keep hot anions from pairing. r²SCAN then aged each by keeping whichever of over 100 local disturbances lowered it, and r²SCAN+rVV10 relaxed it to zero stress. Plain r²SCAN then relaxed its atoms once more. Each site is a random hollow of a cell. The film only relaxes about the defect, and isn't melted or annealed with it, so an impurity that was there during growth may be bonded otherwise. The search can move the defect by a bond or more, and to another place at each charge. Our plane-wave PAW DFT code relaxed each charge at fixed volume and spin, first in r²SCAN (500 eV) from distorted starts and from the neighbouring charges' structures, and then in HSE06 (450 eV) from the best of those, at the k-point (¼, ¼, ¼), with Γ too for the band edges. Spin–orbit coupling and zero-point motion are left out. Charged cells have Kumagai and Oba's correction, and vertical levels that of Gake et al., both in our own code, with the film's dielectric constants from perturbation theory in r²SCAN, at Γ in one to three of its cells.", "known_error": "In our tests, mostly on vacancies, H and main-group guests in oxides and nitrides, a site's thermodynamic level in HSE06 moved by 0.05 eV in VASP at the same structures (root mean square), by 0.2 in a cell four times as large, and by 0.2 with 60% more starts, which moved a mean of six sites by 0.1. Most hardly moved, and a few by 1 eV or more. Those starts moved HSE06's vertical levels by 0.4 eV, and formation energies in both HSE06 and r²SCAN by 0.2, apart from two sites in Si₃N₄. Where we compared them, HSE06's gaps of such cells lay from about 1.5 eV under measured ones (SiO₂ and AlN) to about 1 over (Nb₂O₅), so whether a level near an edge is in a real film's gap isn't settled.", "check_against_measurements": "In HSE06, eleven vertical levels in amorphous oxides were 0.9 eV from measured absorption, photoemission and detrapping energies (root mean square), which misses our bar of 0.6, though an absorption also has the attraction that these leave out. The error in a change was 1.2 eV, against 2.1 for predicting none. HSE06's thermodynamic levels in two silicate glasses failed against redox potentials in melts: under 80% of pairs were in order, and changes were worse than predicting none. A melt compensates each charge and these cells don't, and the errors follow the defect's charge, by about 1 eV for each unit.", "definitions": "A level is the Fermi level at which two relaxed charges are equal in energy, whatever barrier lies between them. A vertical level keeps the atoms of its first charge, and has no attraction between electron and hole. Each method's edges are its own highest filled and lowest empty levels of the same cell with nothing added. They can be tail states, and they and the film's own traps can lie on the miscoordinated atoms that a fast quench leaves. U is the level at which a charge gains an electron less that at which it loses one. It is given only at sites where every carrier is on or beside the defect, and the spin on the K changes in both steps with no bond between anions made or broken, so its mean needn't be the difference of the mean levels. A carrier counts as spread if under about half of it lies in a sphere of 15 atoms' volume. So small a cell can't hold a shallow, hydrogen-like state. A state with no unpaired electron is spin-restricted. Each method has its own state of each charge, which is the lowest that it found, except that one with a spread carrier has to be 0.7 eV lower to count, and one with a carrier trapped elsewhere 0.5 eV. Charges that weren't tried can be lower, as the film itself can trap further carriers. A bond is any contact within 0.45 Å of the covalent radii's sum that no third atom bridges at over 80°. Formation energies have the Fermi level at the method's own valence edge, and exchange atoms with bcc K. They leave out what the glass itself gained, where undoing the defect shows a gain. If the K held all the change, its formal valence would be the charge. An atom's spin or share is that in its Voronoi cell.", "charges_tried": ["+1", "0"], "site": "2 of 6", "place_angstrom": [1.49, 5.84, 1.23], "the_host_cells_atoms_by_number_of_bonds_in_r2scan": {"Ga": {"4": 19, "5": 19, "6": 4}, "O": {"2": 2, "3": 53, "4": 8}}, "structure_before_relaxing_made_from_the_r2scan_host": {"lattice_angstrom": [[10.772, 0.074, 0.26], [0.074, 10.744, 0.221], [0.26, 0.223, 10.659]], "positions_angstrom": {"Ga1": [8.66, 9.15, 8.93], "Ga2": [5.09, 0.14, 0.2], "Ga3": [2.61, 4.61, 4.23], "Ga4": [6.27, 3.37, 10.54], "Ga5": [1.39, 2.46, 10.1], "Ga6": [2.58, 6.67, 6.36], "Ga7": [7.23, 2.0, 4.93], "Ga8": [5.84, 1.56, 8.2], "Ga9": [10.03, 5.46, 1.34], "Ga10": [8.7, 2.37, 1.81], "Ga11": [0.92, 3.1, 2.36], "Ga12": [4.63, 1.23, 5.63], "Ga13": [4.9, 5.85, 9.79], "Ga14": [5.24, 5.26, 2.27], "Ga15": [0.95, 8.96, 5.02], "Ga16": [7.4, 4.46, 7.57], "Ga17": [3.65, 9.39, 5.98], "Ga18": [5.76, 6.94, 7.0], "Ga19": [5.61, 9.08, 8.8], "Ga20": [10.11, 10.98, 7.26], "Ga21": [9.74, 5.95, 9.29], "Ga22": [10.93, 10.79, 10.36], "Ga23": [0.41, 8.39, 1.91], "Ga24": [4.31, 2.28, 2.69], "Ga25": [1.49, 1.57, 4.85], "Ga26": [3.27, 7.55, 3.47], "Ga27": [2.95, 7.79, 0.25], "Ga28": [2.09, 5.26, 9.38], "Ga29": [6.81, 7.63, 3.38], "Ga30": [5.12, 10.07, 3.13], "Ga31": [4.14, 4.08, 7.22], "Ga32": [7.16, 9.95, 5.97], "Ga33": [2.99, 10.2, 9.19], "Ga34": [10.86, 6.23, 4.3], "Ga35": [8.72, 1.88, 9.46], "Ga36": [8.7, 7.21, 5.88], "Ga37": [10.79, 3.38, 7.6], "Ga38": [7.86, 4.56, 4.27], "Ga39": [0.92, 8.17, 8.23], "Ga40": [8.25, 9.91, 1.34], "Ga41": [9.87, 0.3, 3.76], "Ga42": [7.17, 7.0, 0.48], "O43": [4.91, 7.31, 8.68], "O44": [9.12, 5.75, 4.71], "O45": [6.49, 4.9, 9.56], "O46": [9.9, 7.72, 8.8], "O47": [0.0, 9.32, 3.41], "O48": [5.4, 2.18, 4.23], "O49": [10.19, 9.26, 0.9], "O50": [7.25, 8.33, 9.73], "O51": [1.88, 8.6, 6.65], "O52": [7.67, 6.41, 7.15], "O53": [7.63, 8.35, 4.84], "O54": [10.49, 6.78, 2.52], "O55": [9.76, 1.83, 7.86], "O56": [1.87, 6.68, 4.57], "O57": [4.22, 7.48, 5.95], "O58": [7.63, 2.39, 0.34], "O59": [6.4, 0.94, 6.41], "O60": [3.78, 5.7, 3.22], "O61": [2.92, 0.62, 5.48], "O62": [0.81, 2.96, 5.79], "O63": [2.79, 2.83, 3.59], "O64": [4.08, 10.0, 7.77], "O65": [4.41, 2.29, 7.21], "O66": [3.24, 6.23, 10.67], "O67": [2.99, 4.82, 6.01], "O68": [8.68, 9.83, 7.24], "O69": [0.93, 4.59, 3.46], "O70": [6.25, 10.74, 9.34], "O71": [5.49, 6.38, 0.83], "O72": [2.75, 9.14, 4.31], "O73": [7.65, 3.6, 5.84], "O74": [6.44, 10.37, 1.71], "O75": [6.34, 8.75, 7.12], "O76": [7.81, 8.09, 1.88], "O77": [0.24, 10.02, 8.37], "O78": [5.3, 10.18, 4.97], "O79": [8.8, 10.69, 10.13], "O80": [8.27, 0.46, 4.75], "O81": [1.9, 0.68, 9.81], "O82": [10.39, 1.86, 10.51], "O83": [0.31, 10.75, 5.48], "O84": [5.05, 8.21, 3.03], "O85": [5.1, 2.04, 10.06], "O86": [1.62, 6.39, 7.92], "O87": [5.66, 5.04, 6.9], "O88": [9.98, 3.72, 1.88], "O89": [4.32, 9.54, 10.5], "O90": [10.46, 7.62, 5.7], "O91": [0.43, 1.56, 3.26], "O92": [6.69, 5.75, 3.37], "O93": [9.4, 4.57, 8.15], "O94": [3.77, 4.57, 8.93], "O95": [4.09, 0.6, 1.95], "O96": [7.28, 2.7, 8.48], "O97": [0.46, 5.71, 10.17], "O98": [2.0, 8.68, 9.66], "O99": [8.96, 0.56, 2.13], "O100": [8.76, 5.98, 10.94], "O101": [7.85, 2.97, 3.35], "O102": [5.19, 3.55, 1.62], "O103": [2.24, 8.05, 1.91], "O104": [1.3, 3.58, 8.66], "O105": [1.89, 3.05, 0.83], "K106": [1.49, 5.84, 1.23]}}, "gap_in_hse06_ev": 3.72, "gap_in_r2scan_ev": 2.51, "levels": [{"charges": "+1/0", "above_valence_edge_in_hse06_ev": null, "below_conduction_edge_in_hse06_ev": null, "notes_on_hse06": ["Here there is no value, as a carrier is spread over the cell at charge 0."]}], "states_in_hse06": [{"charge": "+1", "unpaired_electrons": 0, "lowest_of_the_charges_tried_at_fermi_levels": "throughout the gap", "formation_energy_in_r2scan_ev": -2.35, "correction_included_in_hse06_ev": 0.39, "bonds_of_the_added_K": "O at 2.34, O at 2.40, O at 2.50, O at 2.54, O at 2.74, O at 2.75, O at 2.97 Å", "unpaired_electrons_tried_in_either_method": [0], "starts": {"HSE06": 2, "r²SCAN": 6}, "largest_force_ev_per_angstrom": 0.024, "relaxed_positions_of_atoms_that_moved_over_0.15_angstrom": {"Ga3": [2.11, 3.99, 4.84], "Ga11": [0.7, 2.96, 2.47], "Ga15": [0.99, 8.81, 4.98], "Ga25": [1.47, 1.28, 4.84], "Ga27": [2.95, 7.94, 0.21], "Ga28": [2.08, 5.33, 9.24], "Ga41": [9.79, 0.16, 3.76], "O56": [1.77, 6.81, 4.54], "O60": [3.88, 5.78, 3.36], "O62": [1.02, 2.81, 5.88], "O63": [2.67, 2.66, 3.66], "O66": [3.23, 6.42, 10.43], "O69": [0.75, 4.44, 3.7], "O91": [0.3, 1.45, 3.36], "O105": [1.74, 2.92, 0.99], "K106": [2.16, 5.25, 1.76]}}, {"charge": "0", "unpaired_electrons": 1, "carriers": "some spread over the cell", "bonds_of_the_added_K": "O at 2.34, O at 2.40, O at 2.50, O at 2.54, O at 2.73, O at 2.74, O at 2.96 Å", "atoms_with_most_spin": [{"atom": "Ga37", "spin": 0.03, "from_the_added_atom_angstrom": 6.0, "bonds": "O at 1.85, O at 1.85, O at 1.85, O at 1.89 Å"}], "unpaired_electrons_tried_in_either_method": [1], "starts": {"HSE06": 3, "r²SCAN": 22}, "largest_force_ev_per_angstrom": 0.009, "relaxed_positions_of_atoms_that_moved_over_0.15_angstrom": {"Ga3": [2.11, 3.98, 4.84], "Ga11": [0.71, 2.95, 2.47], "Ga15": [0.99, 8.81, 4.98], "Ga25": [1.47, 1.27, 4.83], "Ga27": [2.96, 7.94, 0.21], "Ga28": [2.07, 5.32, 9.24], "Ga41": [9.78, 0.15, 3.76], "O56": [1.77, 6.81, 4.54], "O60": [3.87, 5.77, 3.37], "O62": [1.03, 2.8, 5.87], "O63": [2.67, 2.65, 3.66], "O66": [3.22, 6.42, 10.43], "O69": [0.75, 4.43, 3.71], "O91": [0.31, 1.43, 3.36], "O105": [1.75, 2.93, 0.99], "K106": [2.15, 5.26, 1.76]}}]}